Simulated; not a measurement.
{"formula": "CaYRhGe2", "space_group": "C2/m", "property": "Bader charges", "method": {"name": "r²SCAN, with Bader's analysis of the density", "program": "our DFT code", "known_error": "In our tests on over 100 crystals, our DFT code's and VASP's mean charges of an element differed by 0.01 e in the median, and by about 0.3 e at most, in perchlorates, where our DFT code's match a calculation with all the electrons."}, "notes": ["Sites are numbered by element in the order of the structure's list, and are given only where an element's atoms differ by 0.05 e or more.", "A Bader charge is not an oxidation state: in a salt it's usually smaller, and in an alloy it also counts how the atoms share the space.", "Our own script averages the atoms' charges, and gives any maximum of the density on a bond between two like atoms of a non-metal or metalloid to those atoms.", "Electrons between the atoms, as in an electride, count as an atom's unless the density has a maximum there."], "structure": {"cell": {"a": 10.657, "b": 4.259, "c": 10.418, "beta": 117.36}, "sites": [["Ca", "4i", 0.0046, 0, 0.3315], ["Y", "4i", 0.1863, 0, 0.1163], ["Rh", "4i", 0.2775, 0, 0.6575], ["Ge", "4i", 0.3459, 0, 0.4415], ["Ge", "4i", 0.4798, 0, 0.1128]], "relaxed_in": "r²SCAN", "starting_structure": "a calculated one from the Open Quantum Materials Database"}, "values": {"mean_charges_e": {"Ca": 1.36, "Y": 1.66, "Rh": -1.16, "Ge": -0.93}, "charges_of_unlike_sites_e": {"Ge1": -0.46, "Ge2": -1.4}, "mean_basin_volumes_Å3": {"Ca": 13.3, "Y": 17.0, "Rh": 24.0, "Ge": 25.4}}, "ground_state": {"method": "r²SCAN", "program": "our DFT code", "energy_above_hull_meV_per_atom": 49, "magnetic_order": "none"}, "run_times": {"this_property": ["Our DFT code, r²SCAN single point with Bader charges (10 atoms, 480 k-points): 13 s on 16 vCPUs (AMD EPYC)."]}}